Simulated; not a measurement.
{"material": "amorphous Ta₀.₉Sc₀.₁O₂.₄ on monolayer WS₂", "family": "amorphous insulators on monolayer channels", "design": {"channel": "WS2", "host": "Ta", "guest": "Sc", "share": 0.1, "nitrogen": 0}, "what": "one cell of amorphous Ta₀.₉Sc₀.₁O₂.₄", "formula": "Sc3Ta27O72", "method": "Quenched from the melt with the learned potential PET-MAD, which also gave the vibrations, and relaxed with its cell in r²SCAN (our DFT code). The gap with vibrations is from one snapshot, so its difference from the gap at rest is noisy. A gap is at Γ. It passes over one filled level for every 20 anions, and up to as many empty ones that are spread over fewer than ten atoms. The optical permittivity is from r²SCAN in VASP.", "check_against_measurements": {"summary": "This method failed its check, against 20 barriers for holes by photoemission on MoS₂ and WS₂ of one or more layers. A change of insulator was 1.31 eV off (root mean square), where 0.5 was allowed and predicting no change gives 1.28. The values were 1.0 eV off, and the worst, one each of TiO₂ and ZnO, 2.5 eV. Three changes of channel on silica were 0.95 eV off, against 0.57. Six conduction edges by internal photoemission were from 0.4 eV too low to 1.4 eV too high. These figures are from before hydrogen was tethered to the anions in the melt. The channel's gap, which the barrier for electrons subtracts, is unchecked, as are the density, the permittivity and the bonds.", "properties": {}}, "caveats": ["By our own rule, a cell is partly crystallised if its cations' strongest Bragg peak is over half a perfect crystal's. Glassy ones have 0.15 to 0.4 of it, and some lie between.", "The hybrid's gaps of these glasses can miss those of real films by about 2 eV either way. Silica's is 9.9 eV against a measured 8.9 (Afanas'ev and Stesmans, 2000)."], "quench_ps": 13.8, "partly_crystallised": false, "density_g_cm3": 6.456, "optical_permittivity_zz": 3.805, "gap_ev": {"r2scan": 4.041, "hse06": 5.101, "dielectric_dependent_pbe0": 5.986, "dielectric_dependent_pbe0_with_vibrations": 5.716}, "cations": {"Sc": {"anions_around": 6.0, "median_bond_angstrom": 2.131}, "Ta": {"anions_around": 5.704, "median_bond_angstrom": 1.961}}, "largest_force_left_ev_angstrom": 0.044, "structure_from_learned_potential": {"lattice_angstrom": [[11.767, 0.0, 0.0], [0.0, 11.767, 0.0], [0.0, 0.0, 11.767]], "sites_fractional": [["Sc", 0.8446, 0.3728, 0.7275], ["O", 0.1833, 0.4684, 0.151], ["Ta", 0.8981, 0.5346, 0.4548], ["O", 0.3208, 0.7372, 0.4892], ["Ta", 0.1073, 0.3177, 0.8166], ["O", 0.388, 0.0648, 0.323], ["O", 0.9186, 0.6717, 0.7057], ["Ta", 0.3521, 0.5995, 0.4147], ["O", 0.8288, 0.2077, 0.4733], ["O", 0.2063, 0.563, 0.3576], ["O", 0.1405, 0.1602, 0.8475], ["Ta", 0.9349, 0.0751, 0.4964], ["O", 0.6922, 0.6332, 0.6414], ["O", 0.1886, 0.3893, 0.9303], ["O", 0.6366, 0.5258, 0.0873], ["Ta", 0.8254, 0.1739, 0.9293], ["Ta", 0.2947, 0.7037, 0.8584], ["Ta", 0.8221, 0.9176, 0.829], ["Sc", 0.5741, 0.3138, 0.7494], ["Ta", 0.227, 0.0611, 0.0018], ["O", 0.5757, 0.0316, 0.7253], ["O", 0.2552, 0.9625, 0.4726], ["O", 0.6336, 0.6565, 0.8757], ["O", 0.6328, 0.0337, 0.2484], ["O", 0.3218, 0.3252, 0.2311], ["O", 0.5779, 0.2799, 0.4343], ["O", 0.358, 0.2298, 0.4481], ["O", 0.8059, 0.5072, 0.8171], ["O", 0.654, 0.6683, 0.3079], ["Ta", 0.1293, 0.4249, 0.3073], ["O", 0.1138, 0.0637, 0.1259], ["O", 0.5225, 0.2101, 0.2097], ["Ta", 0.069, 0.0196, 0.7735], ["Ta", 0.5592, 0.5905, 0.2132], ["O", 0.1939, 0.3072, 0.6824], ["O", 0.4126, 0.4549, 0.0424], ["O", 0.1202, 0.9619, 0.9167], ["Ta", 0.4209, 0.0732, 0.7569], ["Ta", 0.0028, 0.1513, 0.1973], ["O", 0.7322, 0.4973, 0.4339], ["Ta", 0.7073, 0.1818, 0.2072], ["O", 0.5424, 0.046, 0.4909], ["O", 0.1869, 0.9601, 0.6888], ["Ta", 0.7268, 0.3284, 0.4677], ["O", 0.2422, 0.5143, 0.6051], ["O", 0.8875, 0.4116, 0.5539], ["O", 0.4091, 0.6342, 0.2723], ["O", 0.8305, 0.7764, 0.8955], ["O", 0.722, 0.8655, 0.7186], ["Ta", 0.6401, 0.961, 0.5912], ["O", 0.5791, 0.4275, 0.8663], ["O", 0.0272, 0.5996, 0.5274], ["O", 0.0154, 0.11, 0.361], ["O", 0.1337, 0.7527, 0.6212], ["O", 0.403, 0.5961, 0.8739], ["Ta", 0.3056, 0.341, 0.57], ["O", 0.9782, 0.4865, 0.3254], ["O", 0.7165, 0.2132, 0.0541], ["O", 0.434, 0.3649, 0.6511], ["Ta", 0.4341, 0.8367, 0.0867], ["Ta", 0.3804, 0.0642, 0.4885], ["O", 0.017, 0.1101, 0.6264], ["O", 0.8363, 0.687, 0.4691], ["O", 0.5113, 0.6085, 0.4825], ["O", 0.0654, 0.2924, 0.2253], ["O", 0.9172, 0.068, 0.8343], ["O", 0.3386, 0.78, 0.7319], ["O", 0.776, 0.0241, 0.5599], ["Ta", 0.4833, 0.0409, 0.201], ["O", 0.4503, 0.8723, 0.237], ["Ta", 0.546, 0.5488, 0.9517], ["Sc", 0.9629, 0.7799, 0.5799], ["O", 0.7397, 0.2566, 0.8208], ["Ta", 0.2837, 0.3741, 0.0728], ["O", 0.9577, 0.9189, 0.4871], ["Ta", 0.2671, 0.8509, 0.5928], ["O", 0.2783, 0.2113, 0.0316], ["O", 0.3374, 0.0164, 0.8776], ["O", 0.7497, 0.0231, 0.9302], ["Ta", 0.7758, 0.6545, 0.7806], ["O", 0.9388, 0.1907, 0.0467], ["O", 0.5297, 0.9535, 0.0499], ["Ta", 0.6584, 0.6635, 0.4852], ["O", 0.3445, 0.1512, 0.6313], ["O", 0.693, 0.3433, 0.6258], ["O", 0.9607, 0.8966, 0.731], ["O", 0.3796, 0.4349, 0.4371], ["O", 0.8449, 0.1051, 0.2243], ["O", 0.5057, 0.6911, 0.0807], ["O", 0.9486, 0.2872, 0.8402], ["Ta", 0.1136, 0.5802, 0.6665], ["O", 0.4058, 0.9473, 0.6199], ["O", 0.7424, 0.3088, 0.2915], ["Ta", 0.4516, 0.3167, 0.3291], ["O", 0.6294, 0.8198, 0.51], ["O", 0.0372, 0.4544, 0.7304], ["O", 0.5329, 0.4444, 0.2756], ["O", 0.33, 0.9908, 0.1017], ["O", 0.1588, 0.6341, 0.8186], ["O", 0.304, 0.7891, 0.9926], ["O", 0.1687, 0.3544, 0.4404], ["O", 0.4674, 0.2049, 0.8211]]}, "structure_after_r2scan": {"lattice_angstrom": [[11.777, 0.161, -0.207], [0.161, 11.614, -0.148], [-0.207, -0.148, 11.615]], "sites_fractional": [["Sc", 0.8464, 0.3813, 0.7288], ["O", 0.1614, 0.4733, 0.1298], ["Ta", 0.9085, 0.5174, 0.4487], ["O", 0.313, 0.7182, 0.4865], ["Ta", 0.1078, 0.3177, 0.81], ["O", 0.4202, 0.1095, 0.3443], ["O", 0.9338, 0.6645, 0.7039], ["Ta", 0.3652, 0.5967, 0.3949], ["O", 0.8065, 0.1769, 0.4777], ["O", 0.2191, 0.5639, 0.3306], ["O", 0.1462, 0.1534, 0.858], ["Ta", 0.9446, 0.0897, 0.4906], ["O", 0.6966, 0.6241, 0.6237], ["O", 0.1997, 0.3967, 0.9141], ["O", 0.6265, 0.5043, 0.0584], ["Ta", 0.8283, 0.1845, 0.9258], ["Ta", 0.261, 0.7671, 0.883], ["Ta", 0.8209, 0.9404, 0.8002], ["Sc", 0.5728, 0.3119, 0.7476], ["Ta", 0.2438, 0.0735, 0.9994], ["O", 0.5789, 0.9205, 0.7395], ["O", 0.2602, 0.9624, 0.4587], ["O", 0.6259, 0.6588, 0.8507], ["O", 0.6494, 0.032, 0.2378], ["O", 0.305, 0.3386, 0.2362], ["O", 0.5696, 0.2854, 0.4404], ["O", 0.3391, 0.2337, 0.4724], ["O", 0.8123, 0.5225, 0.8145], ["O", 0.6575, 0.6357, 0.2883], ["Ta", 0.1352, 0.4252, 0.2958], ["O", 0.1179, 0.0549, 0.1028], ["O", 0.5254, 0.21, 0.2079], ["Ta", 0.0774, 0.0196, 0.77], ["Ta", 0.5562, 0.5556, 0.1924], ["O", 0.1845, 0.292, 0.6738], ["O", 0.4041, 0.4848, 0.0588], ["O", 0.166, 0.9312, 0.8908], ["Ta", 0.446, 0.0308, 0.7575], ["Ta", 0.0119, 0.1461, 0.1873], ["O", 0.7363, 0.4888, 0.435], ["Ta", 0.71, 0.1801, 0.2027], ["O", 0.5489, 0.0511, 0.5302], ["O", 0.1756, 0.9691, 0.6589], ["Ta", 0.7241, 0.3246, 0.4718], ["O", 0.2308, 0.5197, 0.6403], ["O", 0.8886, 0.3847, 0.5421], ["O", 0.4173, 0.6573, 0.2522], ["O", 0.8101, 0.7997, 0.8752], ["O", 0.7759, 0.8232, 0.6665], ["Ta", 0.6478, 0.9384, 0.5984], ["O", 0.5241, 0.4396, 0.8493], ["O", 0.0348, 0.5653, 0.5306], ["O", 0.03, 0.1124, 0.3615], ["O", 0.1185, 0.7544, 0.6053], ["O", 0.3825, 0.6581, 0.8966], ["Ta", 0.2891, 0.3702, 0.5801], ["O", 0.9793, 0.4809, 0.3104], ["O", 0.722, 0.2189, 0.0513], ["O", 0.4218, 0.3509, 0.6615], ["Ta", 0.4245, 0.8015, 0.1431], ["Ta", 0.3801, 0.0632, 0.5008], ["O", 0.0111, 0.1194, 0.6373], ["O", 0.8471, 0.6748, 0.4593], ["O", 0.518, 0.6143, 0.4674], ["O", 0.0812, 0.2818, 0.2216], ["O", 0.9349, 0.0579, 0.8598], ["O", 0.3098, 0.8071, 0.7406], ["O", 0.7633, 0.0322, 0.661], ["Ta", 0.49, 0.034, 0.209], ["O", 0.4375, 0.8945, 0.282], ["Ta", 0.5263, 0.5729, 0.9326], ["Sc", 0.9362, 0.7905, 0.5806], ["O", 0.7411, 0.2835, 0.8301], ["Ta", 0.2808, 0.3913, 0.0696], ["O", 0.9197, 0.9356, 0.4863], ["Ta", 0.2584, 0.8459, 0.5813], ["O", 0.2808, 0.2276, 0.0237], ["O", 0.3636, 0.0186, 0.8898], ["O", 0.7419, 0.0454, 0.9024], ["Ta", 0.769, 0.6679, 0.7682], ["O", 0.9427, 0.2049, 0.0491], ["O", 0.5133, 0.9143, 0.0847], ["Ta", 0.6679, 0.6565, 0.4625], ["O", 0.3514, 0.1206, 0.6548], ["O", 0.6908, 0.3499, 0.6296], ["O", 0.9709, 0.8989, 0.7298], ["O", 0.3763, 0.4396, 0.4477], ["O", 0.8557, 0.1087, 0.219], ["O", 0.5238, 0.6872, 0.0796], ["O", 0.9517, 0.2803, 0.8344], ["Ta", 0.0926, 0.5987, 0.6878], ["O", 0.4081, 0.9224, 0.6049], ["O", 0.7404, 0.3056, 0.2996], ["Ta", 0.4351, 0.2913, 0.3415], ["O", 0.6465, 0.8197, 0.479], ["O", 0.0332, 0.4562, 0.7418], ["O", 0.506, 0.4347, 0.2783], ["O", 0.3464, 0.0469, 0.1208], ["O", 0.1454, 0.6705, 0.8374], ["O", 0.2915, 0.8101, 0.0499], ["O", 0.1648, 0.3715, 0.4407], ["O", 0.5345, 0.152, 0.7914]]}, "run_times": ["r²SCAN and HSE06 on the channel in our DFT code, 2 runs (3 to 12 atoms): 22 to 28 s each on 16 vCPUs (AMD EPYC, Intel Xeon).", "melt, quench and vibrations of the glass with PET-MAD, 6 runs (102 atoms): 1,667 to 2,326 s each on 4 vCPUs (AMD EPYC).", "r²SCAN relaxation of the glass in our DFT code, 6 runs (102 atoms): 134 to 610 s each on 16 vCPUs (AMD EPYC, Intel Xeon).", "levels of the glass in our DFT code, once with HSE06 and twice with dielectric-dependent PBE0, 6 runs (102 atoms): 219 to 523 s each on 16 vCPUs (AMD EPYC, Intel Xeon).", "melt and quench of the film with PET-MAD, 16 runs (121 atoms): 1,872 to 2,459 s each on 4 vCPUs (AMD EPYC).", "relaxation of the sheet on the film with PET-MAD and D3, 16 runs (157 atoms): 323 to 616 s each on 4 vCPUs (AMD EPYC).", "r²SCAN+rVV10 relaxation of the stack in our DFT code, 16 runs (157 atoms): 62 to 310 s each on 16 vCPUs (AMD EPYC, Intel Xeon)."]}